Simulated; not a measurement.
{"formula": "MgMnPdAu", "space_group": "F-43m", "property": "Bader charges", "method": {"name": "r²SCAN, with Bader's analysis of the density", "program": "our DFT code", "known_error": "In our tests on over 100 crystals, our DFT code's and VASP's mean charges of an element differed by 0.01 e in the median, and by about 0.3 e at most, in perchlorates, where our DFT code's match a calculation with all the electrons."}, "notes": ["A Bader charge is not an oxidation state: in a salt it's usually smaller, and in an alloy it also counts how the atoms share the space.", "Our own script averages the atoms' charges, and gives any maximum of the density on a bond between two like atoms of a non-metal or metalloid to those atoms.", "Electrons between the atoms, as in an electride, count as an atom's unless the density has a maximum there.", "The values leave out spin–orbit coupling.", "The remaining notes are on the crystal's structure and ground state.", "r²SCAN can give a metal moments that are too large, or that the real one lacks, and can choose the wrong order."], "caution": "The crystal's structure or ground state is in some doubt; see the notes after the results.", "structure": {"cell": {"a": 6.365}, "sites": [["Mg", "4a", 0, 0, 0], ["Mn", "4b", 0.5, 0.5, 0.5], ["Pd", "4c", 0.25, 0.25, 0.25], ["Au", "4d", 0.75, 0.75, 0.75]], "relaxed_in": "r²SCAN", "starting_structure": "a calculated one from the Alexandria database"}, "values": {"mean_charges_e": {"Mg": 1.61, "Mn": 0.86, "Pd": -1.04, "Au": -1.44}, "mean_basin_volumes_Å3": {"Mg": 5.4, "Mn": 12.0, "Pd": 21.8, "Au": 25.3}}, "ground_state": {"method": "r²SCAN", "program": "our DFT code", "energy_above_hull_meV_per_atom": 49, "magnetic_order": "antiferromagnetic"}, "notes_on_the_results": {"notes": ["The remaining notes are on the crystal's structure and ground state.", "A non-collinear magnetic order, of which none was calculated, is likely to be lower.", "In its magnetic order, a distortion strains the crystal by up to 1.4%, which is averaged out in the structure that is given."]}, "run_times": {"this_property": ["Our DFT code, r²SCAN single point with Bader charges (16 atoms, 864 k-points, spin-polarised): 72 s on 16 vCPUs (AMD EPYC)."]}}